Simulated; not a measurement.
{"conductor": "NiAl (CsCl type)", "boundary": "Σ3 (112)[1-10] symmetric tilt boundary", "disorientation_deg": 60.0, "guest": "B as an interstitial", "series": ["The resistance that guests add to the Σ3 (112)[1-10] symmetric tilt boundary of NiAl (CsCl type)", "The resistance that B adds to conductors' grain boundaries"], "method": "Landauer transmission at zero bias between two semi-infinite perfect crystals, from plane-wave PAW DFT in our DFT code, in r²SCAN, PBEsol and LAK (the meta-GGA of Lebeda, Aschebrock and Kümmel), all on one structure. The junction's potential comes from a slab of 87 atoms, with about 15 Å or more of each crystal, k-points that span 38 Å or more, a Gaussian smearing of 0.1 eV and no search for lower electronic states. Each crystal's potential comes from a bulk run of its own. The plane waves fade out smoothly around 480 eV in r²SCAN, 360 eV in PBEsol and 570 eV in LAK. The conductance per area, G, is averaged over the electrons' energies at 300 K, with the atoms at rest, and is summed over 1,155 inequivalent k-points in r²SCAN, which the program refined. With G₁ and G₂ the perfect crystals' ballistic conductances, the specific resistance is 1/G − (1/G₁ + 1/G₂)/2, a formula that takes the arriving electrons' directions to be randomised. 1 fΩ m² is 10⁻¹⁵ Ω m². Those sizes and methods are of the cell with 4.98 guests per nm². The clean boundary has the same cutoffs, in its own repeat.", "structure_found_by": "The clean boundary is flat, ordered and at 0 K. 1,011 trials on interatomic potentials, ranked by the learned potential PET-MAD, proposed its forms, at the crystal's own composition. r²SCAN relaxed the best in a periodic bicrystal, whose boundaries are about 13 Å apart, and this is the lowest that ended soundly, or the simplest that ties with it. It was then set between two perfect crystals at r²SCAN's lattice, which were held at the offset of that bicrystal's grains, and r²SCAN relaxed the 20 Å between them again, in a slab with about 7 Å or more of each. At 1.24 guests per nm², a learned potential proposed the guest's sites, r²SCAN relaxed 6 of them, and the lowest sound one was taken. Each denser cell starts from that site in a smaller repeat, with no new search, so it needn't be the lowest form at its coverage, and whether it would form wasn't calculated. Every cell was relaxed as a bicrystal with guests at one of its two boundaries, whose grains could part and slide, and then between perfect crystals as the clean one was. The guests are an ordered array, and not a random one. The dilute guest had no moment over 0.1 μB, so no cell has spin.", "tests": "On 15 ordered grain boundaries in 11 conductors, 25 Å of each crystal in the slab changed the resistance by at most 0.5%. Relaxing a region about 10 Å thicker around each of those boundaries changed its resistance by at most 2%. As a second code, SIESTA with TBtrans repeated 200 of our smaller ordered boundaries in PBEsol, on the same structures and by the same formula. Of those, 95 had a guest, and 183 were drawn at random. It gave no result on 2 more. Our DFT code's whole resistance differed from SIESTA's by a median 1.3%, and by at most 20%. In seven null tests, in which the guest was the host's own atom in a shaken supercell, the resistance came within 1.5% of the clean boundary's, and our margin for a real change is twice that. Without the refined run, what the guests add in the main method moved by a median 0.2% of the clean boundary's resistance, and by at most 3%, in 51 cells of 19 cases. A null test at copper's coherent twin was then 3.6% off, so without that run the margin is 7% at a boundary that reflects under a tenth.", "lab_check": "We found no usable measurement of what a known amount of an impurity adds to a boundary's resistance. On elemental metals' clean boundaries this method missed its lab check, as in earlier studies, since real polycrystals resisted up to several times as much.", "the_dilute_site": {"about": "In r²SCAN, PBEsol and RPBE, on r²SCAN's structures, scaled to each method's lattice, at a fixed length and at 0 K. A negative energy favours the boundary over the guest's lowest such site in the bulk. In 20 tests, twice the area moved such an energy by about 0.04 eV on average (3 to 6% of the mean size), and by 0.2 eV at most. The lab check above isn't of these energies.", "sort": "an added atom", "distance_from_the_boundary's_plane_A": 0.0, "segregation_energy_eV": {"r²SCAN": -1.83, "PBEsol": -1.82, "RPBE": -1.6}}, "by_coverage": [{"guests_per_nm2": 1.24, "guests'_spacing_along_their_rows_and_between_those_A": [9.5, 8.5], "doubts": ["Some of these results are doubtful; see the notes after them."], "results": {"r²SCAN": {"specific_resistance_fOhm_m2": 0.392, "conductance_per_fOhm_m2": 0.7425, "perfect_crystal's_ballistic_conductance_per_fOhm_m2": 1.05, "percent_of_channels_reflected": 29.1, "program's_estimate_of_the_k_sum's_error_in_the_conductance_percent": 0.7}, "PBEsol": {"specific_resistance_fOhm_m2": 0.379, "conductance_per_fOhm_m2": 0.7514, "perfect_crystal's_ballistic_conductance_per_fOhm_m2": 1.05, "percent_of_channels_reflected": 28.5, "program's_estimate_of_the_k_sum's_error_in_the_conductance_percent": 0.8}, "LAK": {"specific_resistance_fOhm_m2": 0.41, "conductance_per_fOhm_m2": 0.7317, "perfect_crystal's_ballistic_conductance_per_fOhm_m2": 1.05, "percent_of_channels_reflected": 30.0, "program's_estimate_of_the_k_sum's_error_in_the_conductance_percent": 0.7}}, "clean_boundary's_specific_resistance_fOhm_m2": {"r²SCAN": 0.291, "PBEsol": 0.281, "LAK": 0.306}, "added_resistance_fOhm_m2": {"r²SCAN": 0.101, "PBEsol": 0.099, "LAK": 0.104}, "added_as_percent_of_the_clean": {"r²SCAN": 35, "PBEsol": 35, "LAK": 34}, "agreement": "All 3 methods with a value have it raise the resistance, by 34% to 35%.", "in_r²SCAN": {"guest's_neighbours_within_1.25_times_its_shortest_bonds_A": {"Ni": [1.88, 1.88, 1.94], "Al": [2.14, 2.14, 2.32]}, "widening_over_the_clean_boundary_A": 0.06, "grains'_slide_from_the_start_A": 0.0, "largest_change_in_a_distance_under_3.5_A_from_the_start_A": 0.02, "guest's_Bader_charge_e": -1.46}, "notes_on_the_results": {"doubts": ["In r²SCAN and PBEsol and LAK this cell or the clean one lacks the second, refined self-consistent run, so their difference is less sure."]}}, {"guests_per_nm2": 2.49, "guests'_spacing_along_their_rows_and_between_those_A": [6.4, 6.3], "doubts": ["Some of these results are doubtful; see the notes after them."], "results": {"r²SCAN": {"specific_resistance_fOhm_m2": 0.454, "conductance_per_fOhm_m2": 0.7097, "perfect_crystal's_ballistic_conductance_per_fOhm_m2": 1.05, "percent_of_channels_reflected": 32.2, "program's_estimate_of_the_k_sum's_error_in_the_conductance_percent": 0.7}, "PBEsol": {"specific_resistance_fOhm_m2": 0.442, "conductance_per_fOhm_m2": 0.7171, "perfect_crystal's_ballistic_conductance_per_fOhm_m2": 1.05, "percent_of_channels_reflected": 31.7, "program's_estimate_of_the_k_sum's_error_in_the_conductance_percent": 0.7}, "LAK": {"specific_resistance_fOhm_m2": 0.468, "conductance_per_fOhm_m2": 0.7016, "perfect_crystal's_ballistic_conductance_per_fOhm_m2": 1.05, "percent_of_channels_reflected": 32.9, "program's_estimate_of_the_k_sum's_error_in_the_conductance_percent": 0.6}}, "clean_boundary's_specific_resistance_fOhm_m2": {"r²SCAN": 0.291, "PBEsol": 0.281, "LAK": 0.306}, "added_resistance_fOhm_m2": {"r²SCAN": 0.163, "PBEsol": 0.162, "LAK": 0.162}, "added_as_percent_of_the_clean": {"r²SCAN": 56, "PBEsol": 58, "LAK": 53}, "agreement": "All 3 methods with a value have it raise the resistance, by 53% to 58%.", "in_r²SCAN": {"guest's_neighbours_within_1.25_times_its_shortest_bonds_A": {"Ni": [1.88, 1.88, 1.94], "Al": [2.15, 2.15, 2.35]}, "widening_over_the_clean_boundary_A": 0.13, "grains'_slide_from_the_start_A": 0.0, "largest_change_in_a_distance_under_3.5_A_from_the_start_A": 0.29, "guest's_Bader_charge_e": -1.4}, "notes_on_the_results": {"doubts": ["In r²SCAN and PBEsol and LAK this cell or the clean one lacks the second, refined self-consistent run, so their difference is less sure."]}}, {"guests_per_nm2": 4.98, "guests'_spacing_along_their_rows_and_between_those_A": [4.0, 5.0], "doubts": ["Some of these results are doubtful; see the notes after them."], "results": {"r²SCAN": {"specific_resistance_fOhm_m2": 0.621, "conductance_per_fOhm_m2": 0.6345, "perfect_crystal's_ballistic_conductance_per_fOhm_m2": 1.05, "percent_of_channels_reflected": 39.4, "program's_estimate_of_the_k_sum's_error_in_the_conductance_percent": 0.6}, "PBEsol": {"specific_resistance_fOhm_m2": 0.603, "conductance_per_fOhm_m2": 0.6434, "perfect_crystal's_ballistic_conductance_per_fOhm_m2": 1.05, "percent_of_channels_reflected": 38.8, "program's_estimate_of_the_k_sum's_error_in_the_conductance_percent": 0.6}, "LAK": {"specific_resistance_fOhm_m2": 0.644, "conductance_per_fOhm_m2": 0.6247, "perfect_crystal's_ballistic_conductance_per_fOhm_m2": 1.05, "percent_of_channels_reflected": 40.2, "program's_estimate_of_the_k_sum's_error_in_the_conductance_percent": 0.6}}, "clean_boundary's_specific_resistance_fOhm_m2": {"r²SCAN": 0.291, "PBEsol": 0.281, "LAK": 0.306}, "added_resistance_fOhm_m2": {"r²SCAN": 0.33, "PBEsol": 0.322, "LAK": 0.338}, "added_as_percent_of_the_clean": {"r²SCAN": 114, "PBEsol": 115, "LAK": 111}, "agreement": "All 3 methods with a value have it raise the resistance, by 111% to 115%.", "in_r²SCAN": {"guest's_neighbours_within_1.25_times_its_shortest_bonds_A": {"Ni": [1.93, 1.93, 1.97, 2.25], "Al": [2.15, 2.15, 2.33]}, "widening_over_the_clean_boundary_A": 0.26, "grains'_slide_from_the_start_A": 0.01, "largest_change_in_a_distance_under_3.5_A_from_the_start_A": 0.21, "guest's_Bader_charge_e": -1.39}, "notes_on_the_results": {"doubts": ["In r²SCAN and PBEsol and LAK this cell or the clean one lacks the second, refined self-consistent run, so their difference is less sure."]}}], "the_boundary": {"about": "In r²SCAN, for the clean boundary in the periodic bicrystal. A bond joins unlike atoms within 3.1 Å. An atom is disturbed if its neighbours lie, as a root mean square, over a tenth of the shortest bond from their places in either grain.", "lattice_constants_A": [2.864, 2.864, 2.864], "energy_J_m2": 0.427, "excess_volume_A3_per_A2": 0.12, "repeat's_area_A2": 20.1, "the_boundary's_plane_is": "a mirror", "disturbed_atoms_per_nm2": 29.9, "net_bonds_missing_per_nm2": 10.0, "shortest_distances_A": {"bicrystal": {"Al–Al": 2.61, "Al–Ni": 2.43, "Ni–Ni": 2.52}, "bulk": {"Al–Al": 2.86, "Al–Ni": 2.48, "Ni–Ni": 2.86}}}, "structure_at_4.98_guests_per_nm2": {"guest's_place_among_the_atoms_between_counted_from_0": 18, "repeat_in_the_plane_A": [[4.05, 0.0, 0.0], [0.0, 4.9602, 0.0]], "lower_crystal": {"fills_the_heights_below_A": 2.983, "vectors_A": [[4.05, 0.0, 0.0], [0.0, 4.9602, 0.0], [-2.025, 1.6534, 1.1691]], "atoms_A": [["Ni", 1.001, 3.311, 3.568], ["Al", 1.001, 4.138, 5.906]]}, "atoms_between_A": [["Al", 1.002, 0.829, 3.57], ["Ni", 1.0, 3.307, 3.57], ["Al", 3.025, 2.484, 4.739], ["Ni", 3.03, 0.004, 4.734], ["Al", 1.002, 4.135, 5.907], ["Ni", 1.0, 1.655, 5.914], ["Al", 3.025, 0.829, 7.071], ["Ni", 3.023, 3.305, 7.074], ["Ni", 0.999, 0.013, 8.244], ["Al", 1.006, 2.49, 8.263], ["Al", 3.031, 4.134, 9.387], ["Ni", 3.043, 1.64, 9.407], ["Al", 0.966, 0.839, 10.63], ["Ni", 1.025, 3.35, 10.631], ["Al", 3.089, 2.515, 11.642], ["Ni", 2.898, 4.867, 11.717], ["Ni", 1.457, 1.62, 13.108], ["Al", 0.95, 4.106, 13.108], ["B", 3.624, 1.028, 13.108], ["Ni", 2.899, 4.867, 14.499], ["Al", 3.089, 2.515, 14.573], ["Ni", 1.026, 3.35, 15.584], ["Al", 0.966, 0.839, 15.585], ["Ni", 3.043, 1.64, 16.808], ["Al", 3.031, 4.134, 16.829], ["Al", 1.006, 2.491, 17.953], ["Ni", 0.999, 0.014, 17.971], ["Ni", 3.023, 3.306, 19.142], ["Al", 3.025, 0.83, 19.144], ["Al", 1.001, 4.136, 20.309], ["Ni", 1.0, 1.656, 20.302], ["Al", 3.025, 2.485, 21.477], ["Ni", 3.029, 0.006, 21.482], ["Al", 1.002, 0.831, 22.645], ["Ni", 1.0, 3.309, 22.645]], "upper_crystal": {"fills_the_heights_above_A": 23.233, "vectors_A": [[-4.05, 0.0, 0.0], [0.0, -4.9602, 0.0], [2.025, -1.6534, 1.1691]], "atoms_A": [["Ni", 1.0, 4.967, 17.972], ["Al", 1.0, 4.14, 20.31]]}}, "run_times": ["r²SCAN relaxation between two leads, in our DFT code (58 atoms): 12 s on one H200.", "r²SCAN relaxation of a bicrystal and its third vector, in our DFT code, 2 runs (89 to 177 atoms): 85 to 172 s each on 32 vCPUs (AMD EPYC, Intel Xeon).", "r²SCAN relaxation of a bicrystal and its third vector, in our DFT code, 2 runs (88 to 176 atoms): 11 s each on one H200.", "r²SCAN relaxation between two leads, in our DFT code, 3 runs (59 to 233 atoms): 32 to 368 s each on 32 vCPUs (AMD EPYC).", "r²SCAN transmission in our DFT code, 2 runs (86 to 345 atoms): 40 to 383 s each on one H100.", "PBEsol transmission in our DFT code (345 atoms): 275 s on one H100.", "LAK transmission in our DFT code (345 atoms): 523 s on one H100.", "PBEsol transmission in our DFT code, 3 runs (86 to 173 atoms): 387 to 2,589 s each on 32 vCPUs (AMD EPYC, Intel Xeon).", "LAK transmission in our DFT code, 3 runs (86 to 173 atoms): 248 to 2,871 s each on 32 vCPUs (AMD EPYC, Intel Xeon).", "r²SCAN transmission in our DFT code, 2 runs (87 to 173 atoms): 447 to 1,152 s each on 32 vCPUs (AMD EPYC).", "r²SCAN relaxation of a bicrystal and its third vector, in our DFT code, 2 runs (44 to 45 atoms): 21 to 90 s each on 16 vCPUs (AMD EPYC)."]}